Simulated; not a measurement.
{"formula": "Sr4OCl6", "space_group": "P6_3mc", "property": "refractive index and optical absorption", "method": {"name": "r²SCAN+rVV10 by independent particles, moved to HSE06's gap, without excitons, local fields, phonons or spin–orbit coupling", "program": "dft", "known_error": "In our tests on 54 crystals with direct gaps over 1.2 eV, it missed the refractive index measured below the gap by 3% on average, while Abbe numbers were about a quarter too high, and absorption near the edge was often only half the measured."}, "notes": ["The onsets share the error of HSE06's gap. In our tests on 19 crystals other than halides to which it gave over 6 eV, HSE06 missed the measured gap, mostly an edge of absorption, by 0.65 eV on average, and was usually too narrow.", "The remaining notes are on the crystal's structure and ground state.", "The gap of a halide in r²SCAN+rVV10 is typically 25 to 35% too narrow, by our tests."], "values": {"refractive_index_at_long_wavelengths": 1.74, "electronic_permittivity": 3.01, "refractive_index_at_589_nm": 1.76, "birefringence_at_long_wavelengths": 0.006, "birefringence_at_589_nm": 0.006, "abbe_number": 49, "onset_of_direct_absorption_at_1_per_μm_eV": 6.4, "onset_above_band_gap_eV": 0.23, "onset_of_direct_absorption_at_10_per_μm_eV": 7.04, "direct_absorption_at_589_nm_per_μm": 0, "efficiency_of_an_ideal_solar_cell_0.5_μm_thick_by_direct_absorption_percent": 0.0}, "structure": {"cell": {"a": 9.436, "c": 7.162}, "sites": [["Sr", "2b", "1/3", "2/3", 0], ["Sr", "6c", 0.1964, 0.8036, 0.4313], ["O", "2b", "1/3", "2/3", 0.3271], ["Cl", "6c", 0.1401, 0.8599, 0.0387], ["Cl", "6c", 0.4672, 0.5328, 0.7196]], "relaxed_in": "r²SCAN+rVV10", "starting_structure": "a measured one from the Crystallography Open Database"}, "ground_state": {"method": "r²SCAN+rVV10", "program": "dft", "energy_above_hull_meV_per_atom": 0, "magnetic_order": "none"}, "notes_on_the_results": {"notes": ["Every transition is moved up by 0.86 eV, which makes the least direct gap 6.27 eV, as in HSE06. The band gap in HSE06 is 6.18 eV, and without phonons nothing is absorbed between the two.", "The transition across r²SCAN+rVV10's least direct gap, at Γ, is allowed: its Kane energy 2|p|²/m is 1.35 eV, as a mean over polarisations (2.0 across c and 0.00 along c). That is summed over the 2 transitions within about 0.03 eV of the lowest.", "Some polarisation reaches 1 per μm at 6.36 eV, and at 6.49 eV all of them do, a spread of 0.13 eV. By axis, it is first reached at 6.36 eV across c and 6.49 eV along c.", "Up to 13 eV, the mean ε₂, smoothed, has a peak of 6.1 at 9.0 eV."]}, "run_times": {"this_property": ["HSE06 single point with band energies (22 atoms, 12 k-points, bands at 5 k-points): 48 s on 16 vCPUs (AMD EPYC).", "r²SCAN+rVV10 single point with independent-particle optics, 2 runs (22 atoms, 36 k-points): 57 s (1 k-point for the optics, 97 empty bands) and 17 min (141 empty bands) on 4 vCPUs (AMD EPYC).", "Together these used 83 vCPU-minutes."]}}